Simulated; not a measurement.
{"formula": "Yb2BiO2(AsO4)", "space_group": "Cmc2_1", "property": "relaxed structure and formation energy", "method": {"name": "r²SCAN", "program": "dft", "known_error": "On oxides and halides in our tests, it missed measured formation enthalpies by 0.07 eV per atom and volumes by 1% on average. Its competing phases and elements may have used any of our builds. Put on one zero, their energies agreed within 0.13 meV per atom in nine of ten, but about one magnetic run in fifty ended in another state."}, "notes": ["A learned potential took the relaxation's first steps, and DFT finished it. No distortion of lower symmetry was looked for, except any that an order of spins or orbitals brings, so the crystal may be unstable against one.", "The values with spin–orbit coupling rest on a further run, with no atom moved and the spins started along c. All the others leave it out. In our tests on four compounds of Pb, formation energies lay 0.12 eV per atom below measured enthalpies on average without the coupling, and 0.03 below with it.", "The hull is built from a list of measured and predicted phases of these elements, in the same method. Most of those were relaxed by a learned potential and then loosely by DFT, which in a few left the potential's cell as it was.", "Without spin–orbit coupling, which lowers free atoms of Tl, Pb, Bi and Po, the cohesive energy is too high.", "A label such as O1 counts that element's sites, in the structure's order.", "Our list of phases has no other structure of this formula, so none was compared.", "r²SCAN binds trivalent Yb too weakly, by about 0.6 eV for each Yb atom beyond its usual error, and divalent YbCl₂ by 0.4, in our tests against measurement.", "r²SCAN can give a metal moments that are too large, or that the real one lacks, and can choose the wrong order."], "caution": "Some of these results are doubtful; see the notes after them.", "structure": {"cell": {"a": 8.842, "b": 12.009, "c": 5.59}, "sites": [["Yb", "8b", 0.2, 0.1064, 0], ["Bi", "4a", 0, 0.4065, 0.0058], ["As", "4a", 0, 0.1805, 0.458], ["O", "4a", 0, 0.0527, 0.3196], ["O", "4a", 0, 0.1779, 0.7622], ["O", "8b", 0.1535, 0.4997, 0.751], ["O", "8b", 0.1585, 0.2435, 0.3482]], "relaxed_in": "r²SCAN", "before_relaxation": {"source": "a guess, made by putting other elements into another crystal's structure, and relaxing or resizing it with learned potentials", "space_group": "Cmc2_1", "cell": {"a": 8.867, "b": 11.906, "c": 5.552}, "sites": [["Yb", "8b", 0.1977, 0.1061, 0], ["Bi", "4a", 0, 0.4063, 0.0143], ["As", "4a", 0, 0.1832, 0.4569], ["O", "4a", 0, 0.052, 0.3168], ["O", "4a", 0, 0.184, 0.7686], ["O", "8b", 0.1545, 0.4959, 0.7555], ["O", "8b", 0.1586, 0.2466, 0.3366]]}}, "values": {"formation_energy_eV_per_atom": -2.251, "energy_above_hull_meV_per_atom": 165, "cohesive_energy_eV_per_atom": 4.88, "band_gap_eV": 0.0, "states_at_fermi_level_per_eV_per_atom": null, "unenhanced_sommerfeld_coefficient_mJ_per_K2_per_mol_of_atoms": null, "density_g_per_cm3": 8.13, "volume_Å3_per_atom": 14.84, "magnetic_order": "ferromagnetic", "kind_of_order_is_decided_in_this_method": false, "net_moment_μB_per_formula_unit": 0.25, "formation_energy_with_spin_orbit_eV_per_atom": -2.219, "band_gap_with_spin_orbit_eV": 0.0, "states_at_fermi_level_with_spin_orbit_per_eV_per_atom": null, "dimensions_of_bonding": 3, "is_polar": true, "nearest_neighbours_Å": {"As–O": 1.7, "Bi–O": 2.23, "Yb–O": 2.29}, "neighbours": {"Yb": "7 O at 2.29 to 2.79 Å", "Bi": "4 O (2 at 2.23 and 2 at 2.26 Å) [BiO₄, all to one side, with angles of 74, 75, 77 and 120°]", "As": "4 O (1 at 1.70, 2 at 1.71 and 1 at 1.72 Å) [AsO₄ tetrahedron, angles 104 to 116°]", "O1": "1 As at 1.72 Å and 4 Yb (2 at 2.59 and 2 at 2.79 Å)", "O2 and O4": "1 As at 1.70 to 1.71 Å and 2 Yb at 2.35 to 2.58 Å", "O3": "2 Bi at 2.23 and 2.26 Å and 2 Yb at 2.29 and 2.30 Å"}, "shortest_distances_of_other_pairs_Å": {"Yb–Yb": 3.54, "Yb–Bi": 3.58, "Bi–Bi": 3.59}, "lowest_mixture_of_other_formulas": [{"formula": "YbAsO4", "space_group": "I4_1/amd", "share_of_atoms": 0.583, "formation_energy_eV_per_atom": -2.401, "structure_is_from": "the Materials Project"}, {"formula": "Yb2O3", "space_group": "Ia-3", "share_of_atoms": 0.257, "formation_energy_eV_per_atom": -3.469, "structure_is_from": "the Materials Project"}, {"formula": "Bi24O33(AsO4)2", "space_group": "P222", "share_of_atoms": 0.093, "formation_energy_eV_per_atom": -1.328, "structure_is_by_analogy": true}, {"formula": "Bi", "share_of_atoms": 0.067}], "energy_above_that_mixture_meV_per_atom": 165}, "notes_on_the_results": {"notes": ["Through its 7 O, Yb shares a face with 1 Yb, edges with 2 Yb, 1 Bi and 1 As, and corners with 4 Yb, 2 Bi and 3 As. Through its 4 O, Bi shares edges with 2 Yb and 2 Bi, and corners with 4 Yb. Through its 4 O, As shares edges with 2 Yb, and corners with 6 Yb.", "The formation energy is relative to fcc Yb, rhombohedral Bi, black As (not its usual form) and O₂ molecules.", "The relaxed crystal is itself among the listed phases, one built by analogy with a form of Ca₂BiAsO₆.", "The magnetic order is undecided, since the lowest states are too close to rank with confidence.", "It has no gap, as the valence and conduction bands overlap, by at least 0.20 eV. r²SCAN puts ytterbium's filled 4f states too high, which often closes a gap, and then makes its magnetic order unreliable. In that functional the crystal's electrons nearly fill whole bands, so the real one may well be a semiconductor.", "Its moment on Yb probably comes from its 4f states lying too high, since divalent Yb has none.", "No value is given for the states at the Fermi level or the Sommerfeld coefficient, since the states vary too steeply with energy there for an average to describe them."]}, "run_times": {"relaxation_and_ground_state": ["The learned potential PET-MAD, first guess at the structure, which DFT may not use (20 atoms): 19 s on 4 vCPUs (Intel Xeon).", "r²SCAN single point, 2 runs (20 atoms): 42 s (90 k-points, light settings) and 58 s (36 k-points, spin-polarised) on 4 vCPUs (Intel Xeon).", "r²SCAN single point, 11 runs: from 12 s (20 atoms, 96 k-points, spin-polarised, light settings) to 56 s (20 atoms, 288 k-points, spin-polarised) on 16 vCPUs (Intel Xeon), summing to 4.7 min.", "r²SCAN relaxation, 2 runs (20 atoms, 120 k-points): 27 s (5 steps) and 56 s (spin-polarised, 7 steps) on 16 vCPUs (Intel Xeon).", "r²SCAN single point with band energies, 2 runs (20 atoms, 288 k-points, spin-polarised): 66 s (bands at 39 k-points) and 97 s (bands at 141 k-points) on 16 vCPUs (Intel Xeon).", "r²SCAN single point with density of states (20 atoms, 64 k-points, 512-point k-mesh for the density of states, spin-polarised): 33 s on 16 vCPUs (Intel Xeon).", "r²SCAN+SOC single point with density of states (20 atoms, 64 k-points, 512-point k-mesh for the density of states): 1.8 min on 16 vCPUs (Intel Xeon).", "Together these used 3.1 vCPU-hours."]}}